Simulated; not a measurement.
{"formula": "Bi2Ga4O9", "space_group": "Pbam", "property": "Seebeck coefficient against doping and temperature", "of": {"carriers": "holes"}, "method": {"name": "Boltzmann equation at a constant relaxation time, on HSE06's bands with spin–orbit coupling, as our own script fitted them to its levels and r²SCAN's", "program": "The DFT code and BoltzTraP2 26.3.1"}, "notes": ["BoltzTraP2 interpolated the bands from 269 k-points that symmetry leaves distinct, and misses further points near the edges by about 1 meV.", "Each mass is that of one parabolic band with as many holes and the same conductivity or Seebeck coefficient.", "The values without an axis are for grains of all orientations side by side.", "While one sign of carrier conducts, the coefficient depends on how the relaxation time changes with energy, and not on its length. The second set of values has scattering in proportion to the density of states, which in doped crystals missed measurements by more, nearly always falling short, and sometimes had the wrong sign.", "Doping only moves the Fermi level in the static crystal's bands, which is crude at 10²¹ per cm³. Phonon drag and polarons are left out, and whether the crystal can be so doped or so heated isn't calculated.", "The remaining notes are on the crystal's structure and ground state.", "With spin–orbit coupling a gap in r²SCAN is usually too narrow, so it needn't be nearer the real one than the gap without."], "caution": "Some of these results are doubtful; see the notes after them.", "values": {"net_doping_per_cm3": [1e+18, 1e+19, 1e+20, 1e+21], "seebeck_coefficient_microvolt_per_K": {"300 K": [772, 574, 378, 195], "600 K": [827, 629, 430, 230], "900 K": [840, 641, 442, 240]}, "seebeck_coefficient_with_scattering_by_density_of_states_microvolt_per_K": {"300 K": [698, 501, 310, 175], "600 K": [829, 630, 433, 243], "900 K": [849, 651, 452, 252]}, "seebeck_coefficient_by_axis_microvolt_per_K": {"a": {"300 K": [784, 586, 389, 197], "600 K": [827, 629, 430, 228], "900 K": [837, 639, 440, 237]}, "b": {"300 K": [766, 568, 373, 197], "600 K": [830, 632, 433, 234], "900 K": [842, 643, 444, 242]}, "c": {"300 K": [721, 523, 327, 152], "600 K": [805, 607, 409, 215], "900 K": [846, 648, 450, 253]}}, "conductivity_over_relaxation_time_1e18_per_ohm_m_s": {"300 K": [0.0089, 0.088, 0.88, 8.4], "600 K": [0.0082, 0.082, 0.82, 8.1], "900 K": [0.0076, 0.076, 0.76, 7.4]}, "conductivity_over_relaxation_time_by_axis_1e18_per_ohm_m_s": {"a": {"300 K": [0.013, 0.13, 1.3, 13], "600 K": [0.013, 0.13, 1.3, 12], "900 K": [0.011, 0.11, 1.1, 11]}, "b": {"300 K": [0.012, 0.12, 1.2, 11], "600 K": [0.011, 0.11, 1.1, 11], "900 K": [0.01, 0.1, 1.0, 10]}, "c": {"300 K": [0.0018, 0.018, 0.17, 1.4], "600 K": [0.0012, 0.012, 0.12, 1.1], "900 K": [0.0011, 0.011, 0.11, 1.0]}}, "fermi_level_below_the_valence_band_top_eV": {"300 K": [-0.16, -0.1, -0.04, 0.03], "600 K": [-0.38, -0.26, -0.14, -0.01], "900 K": [-0.61, -0.43, -0.25, -0.06]}, "conductivity_mass_in_electron_masses": {"300 K": [3.2, 3.2, 3.2, 3.4], "600 K": [3.4, 3.4, 3.4, 3.5], "900 K": [3.7, 3.7, 3.7, 3.8]}, "seebeck_mass_in_electron_masses": {"300 K": [8.6, 8.6, 8.7, 9.2], "600 K": [6.6, 6.6, 6.6, 6.2], "900 K": [4.9, 4.9, 4.8, 4.5]}, "highest_power_factor_over_relaxation_time_1e10_W_per_m_K2_s": {"300 K": 32, "600 K": 43, "900 K": 43}, "doping_at_that_power_factor_per_cm3": {"300 K": 1e+21, "600 K": 1e+21, "900 K": 1e+21}, "seebeck_coefficient_at_that_power_factor_microvolt_per_K": {"300 K": 195, "600 K": 230, "900 K": 240}, "gap_of_these_bands_eV": 4.08}, "structure": {"cell": {"a": 7.965, "b": 8.311, "c": 5.906}, "sites": [["Bi", "4g", 0.1748, 0.3297, 0], ["Ga", "4e", 0, 0, 0.2582], ["Ga", "4h", 0.1493, 0.6632, 0.5], ["O", "2d", 0, 0.5, 0.5], ["O", "4g", 0.1473, 0.0685, 0], ["O", "4h", 0.1321, 0.0926, 0.5], ["O", "8i", 0.1301, 0.7929, 0.2433]], "relaxed_in": "r²SCAN", "starting_structure": "a measured one from the Crystallography Open Database"}, "ground_state": {"method": "r²SCAN", "program": "dft", "energy_above_hull_meV_per_atom": 0, "magnetic_order": "none"}, "notes_on_the_results": {"notes": ["The bands are r²SCAN's, corrected by a fit to HSE06's own levels at 48 k-points. Near the edges the fit misses a point that is left out of it by about 16 meV, on average.", "The bands have a gap of 4.08 eV, against a gap of 3.28 eV in r²SCAN with spin–orbit coupling.", "Within 0.3 eV of their top, the valence bands have maxima at a point near k = (0, 0.19, 0.03) (2 valleys), at the zone-boundary point k = (0, 0.5, 0.5) (one valley, 0.05 eV lower) and at the zone-boundary point k = (0.5, 0, 0) (one valley, 0.07 eV lower). Here k is in the reciprocal axes of the conventional cell. Near the valence band's top the fit misses one of HSE06's own levels by 86 meV, so a valley there may be only the fit's, and the holes' masses and coefficients may be well off. Valleys with a barrier of under 15 meV between them count as one.", "The highest power factor is sought among the dopings of 10¹⁷ to 10²¹ per cm³ that give the coefficient the carriers' own sign, and leave the Fermi level within 0.5 eV of the gap. At 300, 600 and 900 K it is still rising at one of those limits.", "The remaining notes are on the crystal's structure and ground state.", "The ground state's band edges weren't searched for again with spin–orbit coupling, so its gap with that may be too wide.", "Without spin–orbit coupling, a wide gap in r²SCAN of an oxide of Bi is typically within about 10% of the measured edge of absorption."], "on_the_method": {"known_error": "In our only tests with gaps over 1 eV in r²SCAN, on three oxides and TiCoSb, whose gaps reach 2.2 eV, it fell short of all 14 measured coefficients, typically by a third."}}, "run_times": {"this_property": ["r²SCAN+SOC single point with band energies, 9 runs (30 atoms, 24 k-points): from 23 s (bands at 6 k-points) to 65 s (bands at 43 k-points) on 16 vCPUs (AMD EPYC), summing to 7.3 min.", "Gaussian-process model of a hybrid's correction to the bands, 4 runs: 2 to 4 s each on 4 vCPUs (Intel Xeon), summing to 10 s.", "HSE06+SOC single point with band energies, 7 runs (30 atoms, 12 k-points, bands at 6 k-points, light settings): 92 s to 2.5 min each on 32 vCPUs (AMD EPYC), summing to 15 min.", "BoltzTraP2, band interpolation and Boltzmann transport (30 atoms, 21 bands, 269 irreducible k-points): 6 s on 4 vCPUs (Intel Xeon).", "BoltzTraP2, band interpolation and search for valleys (30 atoms, 21 bands, 269 irreducible k-points): 2 s on 4 vCPUs (Intel Xeon).", "Together these used 9.8 vCPU-hours."]}}